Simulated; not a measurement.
{"formula": "V3Mo2Cr2", "space_group": "C2/m", "property": "magnetocrystalline anisotropy and orbital moments", "method": {"name": "r²SCAN with spin–orbit coupling, in the projected form, by second variation, summed by tetrahedra, without the spins' canting", "program": "dft", "known_error": "On 20 ferromagnetic metals in our tests, given their measured structures and orders, it had the measured easy direction for 16 and the anisotropy constant within a factor of two for 10, but another order can reverse its sign. r²SCAN has no unique form for spins that can tilt. On 60 random magnets with small cells, in the DFT code but with smearing, older PAW data and coarser k-meshes, the spin–orbit part in its multicollinear form, which we trust less, differed from the projected form's by a median of 21%, and had the other sign for 6."}, "notes": ["The anisotropy is for 0 K, and includes the dipolar energy. We haven't tested the orbital moments against measurements.", "The remaining notes are on the crystal's structure and ground state.", "r²SCAN puts the magnetic metals Cr, Fe and Co too low in energy beside many of their compounds, so one that has been made can seem unstable, most of all where that element is among its competing phases.", "A non-collinear magnetic order, of which none was calculated, may be lower.", "r²SCAN can give a metal moments that are too large, or that the real one lacks, and can choose the wrong order."], "values": {"anisotropy_constant_MJ_per_m3": 0.57, "anisotropy_energy_meV_per_magnetic_atom": 0.069, "easy_axis": "[0.48 0 1]", "direction_is_clear_of_the_k_point_error": true, "orbital_moments_μB": {"spins along [0.48 0 1]": {"V1": -0.02, "V2": -0.02, "Mo": -0.002, "Cr": -0.013}, "spins along [−0.04 0 1]": {"V1": -0.017, "V2": -0.019, "Mo": -0.001, "Cr": -0.013}}}, "structure": {"cell": {"a": 17.369, "b": 4.239, "c": 2.624, "beta": 94.93}, "sites": [["V", "2a", 0, 0, 0], ["V", "4i", 0.138, 0, 0.4232], ["Mo", "4i", 0.2877, 0, 0.8638], ["Cr", "4i", 0.4318, 0, 0.29]], "relaxed_in": "r²SCAN", "starting_structure": "a calculated one from the Alexandria database"}, "ground_state": {"method": "r²SCAN", "program": "dft", "energy_above_hull_meV_per_atom": 87, "magnetic_order": "antiferromagnetic", "kind_of_order_is_decided_in_this_method": false}, "notes_on_the_results": {"notes": ["In the calculated order, spins are opposed in all of the Cr–Cr pairs at 2.52 Å and in all of the V1–V2 pairs at 2.55 Å. An element's sites are numbered as they come in the structure. The real crystal's pattern can be another.", "Spin–orbit coupling is added to the collinear state by second variation. In r²SCAN the spin moments within atomic spheres are V1 ±1.11, V2 ±0.81, Mo ±0.12, Cr ±1.92 μB. The magnetic atoms are taken to be those of V1, V2 and Cr.", "The easiest direction is [0.48 0 1]. Spins along [−0.04 0 1] cost 0.069 meV per magnetic atom more, and along b, the hardest, 0.069. The barrier between the first two is K = 0.57 MJ/m³, to within about 0.01 from the k-points and how they are summed.", "In meV per magnetic atom, the energy along [−0.04 0 1] less that along [0.48 0 1] is made of +0.061 from spin–orbit coupling in second variation with smearing, +0.002 from removing the smearing and +0.005 from the dipolar fields between the atoms (without a sample's shape). Half the change in each element's spin–orbit energy is V +0.013, Mo +0.042, Cr +0.006. That splits what two elements cause together equally between them, and would add up to the first part if second order were exact.", "Orbital moments are means over a site's atoms, projected on orthogonalised (Löwdin) atomic orbitals, in second variation, and positive where parallel to the atom's spin.", "The dipolar part is summed over the spin density of the run without spin–orbit coupling. It leaves out each atom's field on itself, taking an atom to be all the points that lie nearest to it.", "In its projected form, r²SCAN sees the spin density only along the direction that is being tested, so a tilt of the spins away from that direction has no exchange field. Symmetry lets the spins cant when they lie along some of these directions. The projected form leaves out the energy of that canting, which can exceed the whole anisotropy, and reverse its sign.", "The finest k-mesh has 1,800 points. The directions' energies are summed on it by tetrahedra, which have no smearing but converge more slowly with the k-mesh. The density, the spin and orbital moments and the elements' shares have a Gaussian smearing of 0.1 eV. The PAW data and the cutoff, of 528 eV, are the defaults of the DFT code."]}, "run_times": {"this_property": ["r²SCAN single point (14 atoms, 225 k-points, spin-polarised): 19 s on 8 vCPUs (Intel Xeon).", "NumPy and SciPy, dipolar sum over the spin density: 3 s on 8 vCPUs (Intel Xeon).", "r²SCAN single point with force-theorem magnetic anisotropy, continued from the converged state (14 atoms, 225 k-points, 1,800-point k-mesh for the non-self-consistent bands, spin-polarised): 4.9 min on 8 vCPUs (Intel Xeon).", "Together these used 42 vCPU-minutes."]}}